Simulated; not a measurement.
{"formula": "HfZrPd2", "space_group": "Pmc2_1", "property": "optical response and colour of a metal", "method": {"name": "r²SCAN", "program": "dft", "known_error": "In our tests on 21 metals, its reflectance near 633 nm missed the measured one by 4 percentage points in the median, but by 19 to 28 in copper, TiN and AuAl₂, and in an earlier test by 38 in VN."}, "notes": ["The spectrum is that of independent particles, without local fields or spin–orbit coupling. The free electrons' damping isn't calculated, but taken as 0.1 eV. The transitions between bands are smeared by 0.1 eV, and their lifetimes, which would smooth peaks and dips, are left out.", "A reflectance is a flat surface's at normal incidence, and the colour is that of its mirror reflection in daylight. They and ε are means over polarisations. The film is free-standing and has that mean ε, and the sunlight is AM1.5G. The sphere is far smaller than the wavelength, and a value for a range is a mean over photon energy. The dip is the lowest clear local minimum from 390 to 750 nm, and its place is only rough.", "The lowest plasmon is taken as the first energy at which ε₁ rises through zero with an ε₂ under 2, or under 5 if that zero is sharp. The strongest peak of energy loss can lie far higher. Over 8 eV ε₁ often grazes zero, so the plasmon can be many eV wide, and another zero could have counted. Its energy hasn't been tested against measurement."], "caution": "The crystal's structure or ground state is in some doubt; see the notes after the results.", "values": {"unscreened_plasma_energy_of_free_electrons_eV": 2.91, "least_unscreened_plasma_energy_over_polarisations_eV": 2.8, "polarisation_of_plasmon_and_onset": "none, as they are those of the mean ε", "lowest_plasmon_eV": 12.84, "interband_onset_eV": null, "reflectance_percent": {"450 nm": 44, "550 nm": 51, "633 nm": 55, "650 nm": 55}, "permittivity_at_633_nm": {"ε1": -2.2, "ε2": 20}, "dip_in_reflectance": {"wavelength_nm": 400, "reflectance_percent": 37}, "interband_ε2": {"0.5 eV": 70, "0.75 eV": 44, "1 eV": 35, "1.25 eV": 29, "1.5 eV": 26, "2 eV": 19, "3 eV": 9.3, "5 eV": 9.9}, "plasmonic_quality_−ε1/ε2_at_633_nm": 0.11, "colour_CIELAB": {"L*": 77, "a*": 0, "b*": 8, "C*": 8}, "sunlight_absorbed_by_an_opaque_piece_percent": 44, "daylight_through_a_10_nm_film_percent": 28, "width_of_hyperbolic_range_eV": 0.0, "absorption_of_a_small_sphere_in_water_um2_per_um3": {"400 to 700 nm": 18, "700 to 1350 nm": 5.4}, "mean_interband_ε2_from_800_to_2500_nm": 38}, "structure": {"cell": {"a": 4.419, "b": 5.401, "c": 6.285}, "sites": [["Hf", "2a", 0, 0.1038, 0], ["Zr", "2b", 0.5, 0.3974, 0.3545], ["Pd", "2a", 0, 0.4034, 0.6328], ["Pd", "2b", 0.5, 0.0895, 0.7228]], "relaxed_in": "r²SCAN", "starting_structure": "a guess, made by putting other elements into another crystal's structure, and relaxing or resizing it with learned potentials"}, "ground_state": {"method": "r²SCAN", "program": "dft", "energy_above_hull_meV_per_atom": 16, "magnetic_order": "none"}, "notes_on_the_results": {"notes": ["The free electrons' plasma energy is 2.91 eV (2.8 along a, 3.1 along b and 2.8 along c). The mean ε₁ first rises through zero at 2.78 eV, but with an ε₂ of 9.8 that is too damped to count as a plasmon. The lowest zero that is sharp, or has little loss, is the plasmon at 12.84 eV.", "Up to 8 eV, the mean ε₂ of the transitions between bands has a local peak of 13 at 3.5 eV. It is already over 1 at 0.3 eV, the lowest energy that is looked at, so no onset is given. A clear window, in which it stays under 1 just above the plasmon, is looked for only where the plasmon lies under 5 eV.", "At 633 nm, by axis, ε is 0.54 + 16i along a, −1.5 + 19i along b and −5.5 + 25i along c. Depending on the polarisation, it reflects 49% along a, 55% along b and 61% along c, a contrast of 12 points.", "Between 0.5 and 5 eV, a small sphere of it in water absorbs with its most prominent peak at 2.80 eV, where its cross-section for each volume is 27 μm² per μm³ and ε is −1.6 + 8.0i for the polarisation that absorbs most. By 5 eV that cross-section has risen further, to 49. The sphere's plasmon needs ε₁ near −3.5 and a small ε₂.", "From 1.83 eV to 2.90 eV, ε₁ is negative for one polarisation and positive for another, and that is the widest of several such stretches. But to count as hyperbolic it has to be larger in size than ε₂ in both, and no such range is 0.05 eV wide. Within that stretch it comes nearest at 2.73 eV, where ε is 3.2 + 10i along a, −2.9 + 9.0i along b and −2.0 + 12i along c.", "The remaining notes are on the crystal's structure and ground state.", "Another structure of this formula, one from OQMD in space group Amm2, lies 16 meV per atom below the crystal."]}, "run_times": {"this_property": ["r²SCAN single point with independent-particle optics (8 atoms, 420 k-points, 210-point k-mesh for the optics, 160 bands, k·p interpolation between the k-points): 2.5 min on 4 vCPUs (AMD EPYC)."]}}